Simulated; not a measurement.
{"formula": "Mg2AuGa3", "space_group": "Pmm2", "property": "Bader charges", "method": {"name": "r²SCAN, with Bader's analysis of the density", "program": "our DFT code", "known_error": "In our tests on over 100 crystals, our DFT code's and VASP's mean charges of an element differed by 0.01 e in the median, and by about 0.3 e at most, in perchlorates, where our DFT code's match a calculation with all the electrons."}, "notes": ["Sites are numbered by element in the order of the structure's list, and are given only where an element's atoms differ by 0.05 e or more.", "A Bader charge is not an oxidation state: in a salt it's usually smaller, and in an alloy it also counts how the atoms share the space.", "Our own script averages the atoms' charges, and gives any maximum of the density on a bond between two like atoms of a non-metal or metalloid to those atoms.", "Electrons between the atoms, as in an electride, count as an atom's unless the density has a maximum there.", "The values leave out spin–orbit coupling."], "values": {"mean_charges_e": {"Mg": 1.61, "Au": -1.6, "Ga": -0.54}, "charges_of_unlike_sites_e": {"Ga1": -0.49, "Ga2": -0.45, "Ga3": -0.67}, "mean_basin_volumes_Å3": {"Mg": 6.5, "Au": 29.0, "Ga": 22.5}}, "structure": {"cell": {"a": 3.31, "b": 4.424, "c": 7.48}, "sites": [["Mg", "1a", 0, 0, 0], ["Mg", "1b", 0, 0.5, 0.4667], ["Au", "1c", 0.5, 0, 0.3172], ["Ga", "1c", 0.5, 0, 0.6567], ["Ga", "1d", 0.5, 0.5, 0.1438], ["Ga", "1d", 0.5, 0.5, 0.8123]], "relaxed_in": "r²SCAN", "starting_structure": "a calculated one from the Alexandria database"}, "ground_state": {"method": "r²SCAN", "program": "our DFT code", "energy_above_hull_meV_per_atom": 46, "magnetic_order": "none"}, "run_times": {"this_property": ["Our DFT code, r²SCAN single point with Bader charges (6 atoms, 800 k-points): 46 s on 4 vCPUs (AMD EPYC)."]}}